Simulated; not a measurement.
{"formula": "KB3O5", "space_group": "C2/c", "property": "refractive index and optical absorption", "method": {"name": "r²SCAN by independent particles, moved to HSE06's gap, without excitons, local fields, phonons or spin–orbit coupling", "program": "dft", "known_error": "In our tests on 54 crystals with direct gaps over 1.2 eV, it missed the refractive index measured below the gap by 3% on average, while Abbe numbers were about a quarter too high, and absorption near the edge was often only half the measured."}, "notes": ["The onsets share the error of HSE06's gap. In our tests on 19 crystals other than halides to which it gave over 6 eV, HSE06 missed the measured gap, mostly an edge of absorption, by 0.65 eV on average, and was usually too narrow.", "The remaining notes are on the crystal's structure and ground state.", "The gap in r²SCAN is typically 20 to 30% too narrow, by our tests."], "structure": {"cell": {"a": 9.624, "b": 8.777, "c": 9.083, "beta": 104.3}, "sites": [["K", "8f", 0.0796, 0.1622, 0.4426], ["B", "8f", 0.0762, 0.4584, 0.9358], ["B", "8f", 0.1738, 0.2426, 0.8178], ["B", "8f", 0.2078, 0.4981, 0.2394], ["O", "8f", 0.0811, 0.4857, 0.1013], ["O", "8f", 0.0867, 0.2981, 0.9052], ["O", "8f", 0.166, 0.4473, 0.3737], ["O", "8f", 0.1761, 0.0886, 0.7955], ["O", "8f", 0.2478, 0.1594, 0.247]], "relaxed_in": "r²SCAN", "starting_structure": "a calculated one from the Materials Project"}, "values": {"refractive_index_at_long_wavelengths": 1.58, "electronic_permittivity": 2.51, "refractive_index_at_589_nm": 1.59, "refractive_index_at_589_nm_by_polarisation": {"at 51° from c": 1.55, "along b": 1.6, "at 37° from a": 1.62}, "birefringence_at_long_wavelengths": 0.066, "birefringence_at_589_nm": 0.067, "abbe_number": 94, "onset_of_direct_absorption_at_1_per_μm_eV": 8.42, "onset_above_band_gap_eV": 0.76, "onset_of_direct_absorption_at_10_per_μm_eV": 9.12, "direct_absorption_at_589_nm_per_μm": 0, "efficiency_of_an_ideal_solar_cell_0.5_μm_thick_by_direct_absorption_percent": 0.0}, "ground_state": {"method": "r²SCAN", "program": "dft", "energy_above_hull_meV_per_atom": 5, "magnetic_order": "none"}, "notes_on_the_results": {"notes": ["Every transition is moved up by 1.11 eV, which makes the least direct gap 7.66 eV, as in HSE06. That is also its band gap.", "The transition across r²SCAN's least direct gap, at Γ, is forbidden or nearly so: its Kane energy 2|p|²/m is under 0.01 eV. The first transition at that point whose mean Kane energy is 1 eV or more lies 0.95 eV higher.", "Direct absorption that is under 1 per μm, but can still matter in a thick piece, begins at the least direct gap of 7.66 eV.", "Some polarisation reaches 1 per μm at 8.24 eV, and at 8.73 eV all of them do, a spread of 0.50 eV. The first polarisation lies at 25° from a and the last perpendicular to the ab plane, 63° apart.", "Up to 15 eV, the mean ε₂, smoothed, has peaks of 2.3 at 10.1 eV and 2.1 at 11.9 eV."]}, "run_times": {"this_property": ["HSE06 single point with band energies (36 atoms, 16 k-points, bands at 3 k-points): 27 s on 16 vCPUs (AMD EPYC).", "r²SCAN single point with independent-particle optics, 2 runs (36 atoms, 48 k-points): 15 s (1 k-point for the optics, 69 empty bands) and 3.7 min (100 empty bands) on 16 vCPUs (AMD EPYC).", "Together these used 71 vCPU-minutes."]}}